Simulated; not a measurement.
{"formula": "Ca2MgSi2", "space_group": "C2/m", "property": "optical response and colour of a metal", "method": {"name": "r²SCAN", "program": "dft", "known_error": "In our tests on 21 metals, its reflectance near 633 nm missed the measured one by 4 percentage points in the median, but by 19 to 28 in copper, TiN and AuAl₂, and in an earlier test by 38 in VN."}, "notes": ["The spectrum is that of independent particles, without local fields or spin–orbit coupling. The free electrons' damping isn't calculated, but taken as 0.1 eV. The transitions between bands are smeared by 0.1 eV, and their lifetimes, which would smooth peaks and dips, are left out.", "A reflectance is a flat surface's at normal incidence, and the colour is that of its mirror reflection in daylight. They and ε are means over polarisations. The film is free-standing and has that mean ε, and the sunlight is AM1.5G. The sphere is far smaller than the wavelength, and a value for a range is a mean over photon energy."], "values": {"unscreened_plasma_energy_of_free_electrons_eV": null, "polarisation_of_plasmon_and_onset": "none, as they are those of the mean ε", "lowest_plasmon_eV": null, "interband_onset_eV": null, "reflectance_percent": {"450 nm": 49, "550 nm": 45, "633 nm": 46, "650 nm": 45}, "permittivity_at_633_nm": {"ε1": 12, "ε2": 17}, "interband_ε2": {"0.5 eV": 7.7, "0.75 eV": 6.6, "1 eV": 8.8, "1.25 eV": 9.2, "1.5 eV": 13, "2 eV": 17, "3 eV": 18, "5 eV": 5.9}, "colour_CIELAB": {"L*": 74, "a*": 0, "b*": -4, "C*": 4}, "sunlight_absorbed_by_an_opaque_piece_percent": 56, "daylight_through_a_10_nm_film_percent": 25, "width_of_hyperbolic_range_eV": 0.0, "absorption_of_a_small_sphere_in_water_um2_per_um3": {"400 to 700 nm": 10, "700 to 1350 nm": 2.9}, "mean_interband_ε2_from_800_to_2500_nm": 8.7}, "structure": {"cell": {"a": 11.314, "b": 4.492, "c": 10.591, "beta": 119.77}, "sites": [["Ca", "4i", 0.0131, 0, 0.1852], ["Ca", "4i", 0.1803, 0, 0.5999], ["Mg", "4i", 0.2799, 0, 0.1276], ["Si", "4i", 0.3756, 0, 0.9334], ["Si", "4i", 0.4834, 0, 0.6081]], "relaxed_in": "r²SCAN", "starting_structure": "a calculated one from the Alexandria database"}, "ground_state": {"method": "r²SCAN", "program": "dft", "energy_above_hull_meV_per_atom": 63, "magnetic_order": "none"}, "notes_on_the_results": {"notes": ["In this method it is a semimetal, whose few free carriers depend on how the Fermi level is smeared. Their plasma energy comes out about 1.2 eV (1.4 along b, 1.3 perpendicular to the bc plane and 0.9 along c), which is too rough to count as a value, and the plasmon gets none either.", "Up to 8 eV, the mean ε₂ of the transitions between bands has a local peak of 20 at 2.6 eV. It is already over 1 at 0.3 eV, the lowest energy that is looked at, so no onset is given.", "At 633 nm, by axis, ε is 8.0 + 24i at 56° from a, 13 + 15i at 26° from c and 15 + 9.9i along b. Depending on the polarisation, the reflectance runs from 40 to 54%, a contrast of 14 points.", "The absorption of a small sphere of it in water has no strong, clear peak between 0.5 and 5 eV, but rises to 91 μm² per μm³ by 5 eV. The sphere's plasmon needs ε₁ near −3.5 and a small ε₂.", "From 2.83 eV to 3.65 eV, ε₁ is negative for one polarisation and positive for another, and that is the widest of several such stretches. But to count as hyperbolic it has to be larger in size than ε₂ in both, and no such range is 0.05 eV wide. Within that stretch it comes nearest at 3.12 eV, where ε is −5.9 + 19i at 9° from a and 4.9 + 15i along b."]}, "run_times": {"this_property": ["r²SCAN single point with independent-particle optics (10 atoms, 288 k-points, 125 bands, k·p interpolation between the k-points): 61 s on 16 vCPUs (AMD EPYC)."]}}